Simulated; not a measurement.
{"subject": "Diffusion of C in place of Si, with one Si vacancy, along the coincidence interface of C54 TiSi2(001) with Ta-terminated WC-type TaN(0001)", "series": ["Vacancies, alone or with a guest, diffusing along the coincidence interface of C54 TiSi2(001) with Ta-terminated WC-type TaN(0001), in which the moving element changes", "Diffusion of C in place of Si, with one Si vacancy, along interfaces of TiSi2 (C54), in which the liner or cap changes"], "method": "Plane-wave PAW r²SCAN, at a cutoff of 510 eV, with no spin–orbit coupling, zero-point energy, tunnelling or entropy. The periodic cell has 259 sites and one defect, 12.6 Å from its images. Its size is fixed, as are the atoms at its second interface, 13.0 Å away through the TiSi2 and 11.2 Å on the other side. The perfect crystal's cell has 96 sites, and meshes that are about as dense. A learned potential proposed the defect's forms and the hops between them, some of several atoms at once, from 4.5 Å into the TiSi2, where heights are negative, to 1.0 Å beyond the interface. The guest wasn't tried on the sites of the TaN or inside that, where it may lie lower. An optimiser of ours then relaxed on r²SCAN's forces the forms that might be lowest, and the forms and saddles of the lowest routes, aiming at 0.03 eV/Å, on 4 k-points and with a Gaussian smearing of 0.25 eV. Those runs had no spin. Hops in which atoms pass from site to site in a ring round the cell, or that take an antisite about half its width from the rest of the defect, were left out. Each relaxed hop was traced from end to end, in steps that move no atom by more than about 1 Å, so a short one may have no points but its ends and its top. No frequencies were calculated. Each energy is a single point on 19 k-points, with a search for lower electronic states, extrapolated from a smearing of 0.15 eV. There the program solves a few k-points and interpolates to the rest, and the search's trials take a coarser mesh. The other methods are such single points on r²SCAN's deciding structures, on 19 k-points, scaled to their own volume of TiSi2: PBEsol (480 eV, lengths × 0.996) and RPBE (480 eV, lengths × 1.0114). Lengths, charges and moments are r²SCAN's. A route is a chain of hops that carries C on without end, at least partly along the named direction, and its migration barrier is its highest point over that defect's lowest form. A guest and its vacancy or extra atom travel together, within about half the cell's width, so routes on which they part are left out. Of the host's atoms only Si was sent from site to site, so forms and routes with antisites weren't sought, though any that turned up count. They could raise or lower the barrier. Each migration barrier counts from the lowest state in its own cell, so where the interface binds the mover it can have a higher one than the crystal and still carry more.", "known_errors": "In random cases without a gap, a second search, twice as hard and on another potential, changed the easiest direction's value by 0.03 eV on average (2% of the mean value), and by over 0.1 eV in 4 of 32, and the other direction's by 0.02 eV on average (1% of the mean value), and by over 0.1 eV in 3 of 32. In tests, mostly of metals' grain boundaries, a new search in a cell of about twice the area changed the easiest direction's value by 0.15 eV on average (8% of the mean value), and by over 0.1 eV in 7 of 12, and the other direction's by 0.13 eV on average (6% of the mean value), and by over 0.1 eV in 3 of 11. One ordered boundary or interface at 0 K isn't a real one, which is more disordered and has many routes. ", "lab_check": "This sort missed its lab check, of activation energies along wires' interfaces. Differences between liners or caps were off by 0.39 eV, or 128% of their measured size. Real liners and caps are often amorphous, and ours are crystals.", "clean_interface": {"method": "r²SCAN", "surface_cells_of_wire_and_partner": [7, 19], "angle_between_their_shortest_lattice_vectors_deg": 4.2, "wire_strain_percent": 0, "partner_principal_strains_percent": [-1.2, -1.8], "wire_thickness_A": 13.0, "partner_thickness_A": 11.1, "wire_atoms_in_a_full_layer": 21, "wire_atoms_added_at_the_interface": 0, "wires_outer_layers": [{"atoms": 21, "spacing_from_the_partners_first_layer_A": 2.35}], "pairs_across_the_interface": {"Si-N": {"shortest_A": 3.7}, "Si-Ta": {"shortest_A": 2.55, "within_3.37_A": {"pairs_per_nm2": 26.2, "mean_A": 2.8}}, "Ti-N": {"shortest_A": 3.95}, "Ti-Ta": {"shortest_A": 2.62, "within_3.96_A": {"pairs_per_nm2": 21.8, "mean_A": 3.23}}}, "work_of_separation_J_m2": 4.22, "work_of_parting_one_layer_within_the_wire_J_m2": 2.88, "found_by": "learned potentials' searches over translations and the number of the wire's formula units, with the lowest forms relaxed in r²SCAN. The orientation and termination were chosen, and the interface was kept sharp."}, "doubts": ["Some of these results are doubtful; see the notes after them."], "in_the_perfect_crystal": [{"defect": "C in place of Si, with one Si vacancy", "searched": {"PET-MAD": {"starts": 48, "forms": 45, "paths": 396}, "r²SCAN": {"forms": 7, "paths": 7, "further_tops_looked_at": 9}}, "forms": [{"form": "A", "C": {"neighbours_A": {"Si": [1.96, 1.96]}, "next_atom_beyond_those_A": 2.42, "Voronoi_volume_A3": 14.1, "from_the_nearest_Si_site_A": 1.58, "Bader_charge_e": -2.24}, "emptiest_Si_site_before_it_was_emptied": {"neighbours_A": {"Si": [2.52, 2.52, 2.67, 2.79, 2.79, 3.19, 3.19, 3.19, 3.19], "Ti": [2.55, 2.55, 2.74, 2.74, 2.78]}, "next_atom_beyond_those_A": 4.18, "Voronoi_volume_A3": 13.9}, "nearest_atom_to_that_site_now_A": 1.58, "C_to_that_A": 1.58, "over_the_lowest_form_eV": {"r²SCAN": 0.0}}, {"form": "B", "C": {"neighbours_A": {"Si": [1.86, 1.92]}, "next_atom_beyond_those_A": 2.28, "Voronoi_volume_A3": 14.1, "from_the_nearest_Si_site_A": 1.55, "Bader_charge_e": -2.36}, "emptiest_Si_site_before_it_was_emptied": {"neighbours_A": {"Si": [2.52, 2.52, 2.67, 2.79, 2.79, 3.19, 3.19, 3.19, 3.19], "Ti": [2.55, 2.55, 2.74, 2.74, 2.78]}, "next_atom_beyond_those_A": 4.18, "Voronoi_volume_A3": 13.9}, "nearest_atom_to_that_site_now_A": 1.9, "C_to_that_A": 1.9, "over_the_lowest_form_eV": {"r²SCAN": 0.84}}, {"form": "C", "C": {"neighbours_A": {"Si": [2.05, 2.14], "Ti": [2.28, 2.31, 2.44, 2.53]}, "next_atom_beyond_those_A": 2.75, "Voronoi_volume_A3": 12.8, "from_the_nearest_Si_site_A": 0.75, "Bader_charge_e": -1.79}, "emptiest_Si_site_before_it_was_emptied": {"neighbours_A": {"Si": [2.52, 2.52, 2.67, 2.79, 2.79, 3.19, 3.19, 3.19, 3.19], "Ti": [2.55, 2.55, 2.74, 2.74, 2.78]}, "next_atom_beyond_those_A": 4.18, "Voronoi_volume_A3": 13.9}, "nearest_atom_to_that_site_now_A": 2.51, "C_to_that_A": 3.15, "over_the_lowest_form_eV": {"r²SCAN": 0.86}}], "main_hops": [{"hop": 1, "between_forms": ["B", "C"], "atoms_that_move_A": [["C", 2.35]], "C_at_the_top": {"neighbours_A": {"Si": [1.95, 2.4], "Ti": [2.19, 2.19, 2.52]}, "next_atom_beyond_those_A": 2.7, "Voronoi_volume_A3": 14.0, "Bader_charge_e": -1.68}, "top_over_its_two_ends_eV": {"r²SCAN": [0.5, 0.48]}, "top_over_the_lowest_form_eV": {"r²SCAN": 1.34}}], "lowest_route_in_any_direction": {"hops_in_a_repeat": 14, "repeat_A": 4.75, "highest_hop": 1, "migration_barrier_eV": {"r²SCAN": 1.34, "PBEsol": 1.23, "RPBE": 1.11}}}], "at_the_interface": [{"defect": "C in place of Si, with one Si vacancy", "searched": {"PET-MAD": {"starts": 292, "forms": 472, "paths": 519}, "r²SCAN": {"forms": 62, "paths": 19, "further_tops_looked_at": 36}}, "forms": [{"form": "A", "C": {"height_A": -1.67, "neighbours_A": {"Si": [2.0], "Ti": [2.11, 2.16, 2.2, 2.27]}, "next_atom_beyond_those_A": 2.69, "Voronoi_volume_A3": 11.5, "from_the_nearest_Si_site_A": 0.19, "Bader_charge_e": -1.96, "moment_muB": 0.0}, "emptiest_Si_site_before_it_was_emptied": {"height_A": -1.49, "neighbours_A": {"Si": [2.37, 2.63, 2.67, 2.97, 2.98, 3.11], "Ti": [2.42, 2.7, 2.7, 2.7], "Ta": [2.55]}, "next_atom_beyond_those_A": 3.83, "Voronoi_volume_A3": 14.1}, "nearest_atom_to_that_site_now_A": 1.97, "C_to_that_A": 5.3, "host_atoms_well_off_their_sites": 3, "over_the_lowest_form_eV": {"r²SCAN": 0.0}}, {"form": "B", "C": {"height_A": -0.2, "neighbours_A": {"Ti": [2.03, 2.12, 2.18], "Ta": [2.16, 2.17, 2.23]}, "next_atom_beyond_those_A": 3.12, "Voronoi_volume_A3": 9.9, "from_the_nearest_Si_site_A": 0.97, "Bader_charge_e": -2.0, "moment_muB": -0.0}, "emptiest_Si_site_before_it_was_emptied": {"height_A": -1.49, "neighbours_A": {"Si": [2.37, 2.63, 2.67, 2.97, 2.98, 3.11], "Ti": [2.42, 2.7, 2.7, 2.7], "Ta": [2.55]}, "next_atom_beyond_those_A": 3.83, "Voronoi_volume_A3": 14.1}, "nearest_atom_to_that_site_now_A": 1.97, "C_to_that_A": 4.42, "host_atoms_well_off_their_sites": 5, "over_the_lowest_form_eV": {"r²SCAN": 0.0}}], "main_hops": [], "lowest_route_along_[110]": "None was finished.", "lowest_route_along_the_normal_to_[110]": "None was finished."}], "no_result": "These searches give no migration barrier along the interface.", "notes_on_the_results": {"doubts": ["For C in place of Si, with one Si vacancy, at the interface: in r²SCAN, the cell without the defect is magnetic, which may be an artefact."]}, "run_times": ["search for forms and paths on the learned potential PET-MAD (258 atoms): 19,841 s on 16 vCPUs (AMD EPYC).", "r²SCAN relaxations of forms, paths and saddles in the DFT code, 31 runs (258 atoms): 36 to 439 s each on one H100.", "force constants on the learned potential PET-MAD, from which DFT's optimiser starts, 26 runs (258 atoms): 76 to 611 s each on 8 vCPUs (AMD EPYC, AMD EPYC 9755, Intel Xeon).", "search for forms and paths on the learned potential PET-MAD, 20 runs (95 to 258 atoms): 2 to 4,059 s each on 8 vCPUs (AMD EPYC, AMD EPYC 9755, Intel Xeon).", "r²SCAN single point, with a search for lower electronic states, in the DFT code, 2 runs (258 atoms): 168 to 171 s each on one H100.", "PBEsol stresses of the perfect crystal, for its lattice, in the DFT code (6 atoms): 76 s on 16 vCPUs (AMD EPYC).", "PBEsol single point, with a search for lower electronic states, in the DFT code, 2 runs (258 atoms): 75 to 85 s each on one H100.", "RPBE stresses of the perfect crystal, for its lattice, in the DFT code (6 atoms): 59 s on 16 vCPUs (AMD EPYC).", "RPBE single point, with a search for lower electronic states, in the DFT code, 2 runs (258 atoms): 74 to 82 s each on one H100.", "r²SCAN single point, with a search for lower electronic states, in the DFT code (259 atoms): 185 s on one H200.", "PBEsol single point, with a search for lower electronic states, in the DFT code (259 atoms): 52 s on one H200.", "RPBE single point, with a search for lower electronic states, in the DFT code (259 atoms): 74 s on one H200.", "r²SCAN relaxations of forms, paths and saddles in the DFT code, 18 runs (95 atoms): 116 to 890 s each on 8 vCPUs (AMD EPYC 9755).", "r²SCAN single point, with a search for lower electronic states, in the DFT code, 5 runs (95 to 96 atoms): 461 to 633 s each on 8 vCPUs (AMD EPYC, AMD EPYC 9755).", "PBEsol single point, with a search for lower electronic states, in the DFT code, 3 runs (95 to 96 atoms): 241 to 364 s each on 8 vCPUs (AMD EPYC, AMD EPYC 9755).", "RPBE single point, with a search for lower electronic states, in the DFT code, 3 runs (95 to 96 atoms): 206 to 336 s each on 8 vCPUs (AMD EPYC, AMD EPYC 9755)."]}